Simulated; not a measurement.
{"material": "amorphous SiO₂/largely crystalline HfO₂ with an oxide layer of Ge, at 3.6×10¹⁴ cations/cm²", "family": "thinner and thicker dipole layers between amorphous silica and largely crystalline hafnia", "design": {"dopant": "Ge", "codopant": null, "share": 50, "cations": 4}, "added_cations_1e14_per_cm2": {"Ge": 3.63}, "method": "Learned potentials made this structure. NEP89 quenched the two films, and PET-MAD relaxed them, and then, with every mass set to 25 u, melted the middle of the stack at 5000 K, held it at 3200 K for 4.5 ps, cooled it to 1400 K in 9 ps and then to 100 K, and relaxed it. r²SCAN at 500 eV (PAW, Γ point, dipole correction) then relaxed it for up to 12 steps, towards 0.12 eV/Å. Atoms tagged 0 stayed where the potentials put them, and those tagged 2 moved as one body. The undoped stacks' and crystalline oxides' values were calculated beforehand in the DFT code, with the same PAW files. A threshold shift is the vacuum step of a blank, which is the same stack with a layer of HfO₂, less this stack's. The blank's layer has as many cations as this one. What HSE06 adds to the blank is taken from a blank with eight. No cell was tested for whether bonds still join the silica to the hafnia.", "check_against_measurements": "At this dose the method failed its check. With La, Al and Y, mean shifts from the blank were 0.165 V off, where predicting no shift gives 0.166, though the three came out in the measured order. From the stack with no layer, which wasn't the check's zero, they were 0.05 V off. The measured values were interpolated or scaled from other doses, and the other elements and quantities are unchecked at this one. No measured shift was compared for Ge.", "limits": "There is no silicon channel, gate metal or fixed charge, and the layer was put at the interface by hand. The potentials have no explicit long-range electrostatics. PET-MAD's energies favour large dipoles more than r²SCAN's do, so it probably exaggerates differences between layers. The slab's free faces can set its gap. The melt's height is fixed by an assumed volume for each oxide, which the added thickness mostly repeats.", "note": "This is one small glass. Its step scatters from glass to glass by 0.6 to 1.2 V, depending on the layer, so only the mean of many is a prediction. A state's shares are as the DFT code divides it among the atoms, and another division would give other shares.", "zero_of_the_shifts": "The blank only adds HfO₂ to HfO₂, which should shift nothing, yet its vacuum step lies 0.21 ± 0.05 V from that of the stack with no layer, for an unknown cause. So the zero of these shifts is unsure by about that much, and those from the blank were mostly more negative than the measured ones.", "threshold_shift_of_all_cells_V": {"mean": 0.013, "standard_error": 0.075, "cells": 125, "mean_from_the_stack_with_no_layer": 0.232}, "r2SCAN": {"vacuum_step_hafnia_less_silica_eV": -0.52, "slab_gap_eV": 3.792, "highest_filled_state_shares": {"O": 0.96, "Si": 0.0, "Hf": 0.04, "Ge": 0.0}, "lowest_empty_state_shares": {"O": 0.55, "Si": 0.02, "Hf": 0.28, "Ge": 0.15}, "threshold_shift_V": -0.241, "largest_force_left_eV_per_angstrom": 0.047, "dopants": {"Ge": {"effective_coordination_number": 3.97, "oxygen_bond_angstrom": 1.752, "share_of_its_oxygens_on_Si": 0.27, "share_of_its_oxygens_on_Hf": 0.67}}, "Si_O_Si_bridges": 44, "oxygens_on_one_Si": 8, "O_O_bonds": 0}, "structure_from_the_learned_potentials": {"cell_angstrom": [10.5, 10.5, 28.0], "elements": "O Si O O O Si Si Si Si O O Si O O Si O O Si O O O Si O O O O O Si Si Si O O O O O Si O Si O Si O O O Si Si O O O Si Si O O Si O Si O O O O O O Si O O Si O O O O O O Si Hf O O Hf O Hf O Hf O O Hf O Hf O O O O O Hf Hf Hf O O Hf O O O Hf O Hf O Hf O O O O Hf Hf Hf Hf O Hf O O O Hf O O O O O Hf O Hf O O O O Hf O O O O Hf O O O O O Hf O O O O Ge O O O O O Ge Ge Ge O", "tags": "000101101000011110101101111000110100010111000001100111101000011001010111222211211122221111112221221122221111221112222112212122111112211121222211111111111111", "positions_angstrom": [[9.705, 2.914, 5.335], [5.353, 4.503, 6.746], [2.316, 9.972, 5.86], [6.182, 3.547, 10.607], [0.91, 6.389, 7.676], [9.172, 6.105, 11.986], [6.428, 9.722, 11.116], [0.956, 6.766, 6.076], [1.56, 7.048, 11.624], [6.154, 0.969, 7.941], [7.594, 1.298, 5.773], [10.492, 2.656, 8.485], [0.578, 3.699, 7.39], [7.285, 8.503, 10.489], [4.884, 2.66, 11.041], [1.568, 7.352, 10.044], [1.529, 10.3, 10.689], [9.18, 1.547, 6.112], [5.321, 9.956, 9.991], [6.654, 5.392, 6.366], [1.105, 3.701, 11.758], [0.999, 9.938, 12.193], [1.204, 1.643, 8.863], [1.37, 0.125, 13.602], [8.37, 6.87, 13.131], [5.227, 1.811, 12.334], [8.89, 6.55, 10.45], [7.882, 5.614, 7.372], [3.874, 9.891, 6.396], [2.011, 6.292, 8.861], [0.216, 6.472, 12.24], [6.313, 6.179, 10.01], [5.508, 2.968, 6.229], [2.665, 5.924, 11.948], [10.183, 0.298, 5.762], [0.75, 9.684, 6.325], [4.953, 0.424, 5.694], [7.594, 7.143, 9.687], [9.308, 1.839, 7.71], [2.397, 4.494, 11.19], [6.865, 1.014, 14.492], [3.699, 3.647, 11.45], [0.666, 5.363, 5.253], [6.073, 1.426, 6.376], [3.725, 6.947, 6.559], [9.153, 5.271, 6.527], [5.13, 4.514, 8.367], [2.162, 4.861, 9.609], [10.058, 3.392, 11.364], [10.303, 4.247, 6.069], [4.221, 5.457, 6.101], [9.936, 3.449, 9.757], [0.732, 0.137, 9.277], [9.868, 9.838, 12.118], [6.312, 4.654, 9.457], [3.804, 10.355, 7.96], [9.074, 4.478, 12.045], [2.442, 7.147, 5.623], [4.506, 8.368, 6.322], [0.769, 9.697, 7.958], [0.193, 8.203, 5.859], [9.117, 0.477, 11.214], [7.522, 0.42, 11.275], [7.91, 7.113, 8.022], [4.909, 0.551, 8.91], [1.73, 8.445, 12.487], [7.689, 4.542, 8.593], [4.38, 1.823, 9.748], [3.37, 6.848, 8.155], [5.652, 9.674, 12.548], [9.663, 0.193, 9.723], [7.741, 2.315, 14.914], [0.993, 6.377, 22.308], [0.985, 2.375, 20.74], [0.993, 4.9, 20.924], [4.491, 1.123, 22.321], [2.764, 8.851, 19.1], [3.184, 0.92, 16.451], [2.743, 5.226, 22.74], [1.189, 2.848, 18.26], [1.36, 1.968, 16.154], [8.188, 5.011, 18.172], [6.241, 3.786, 21.214], [6.243, 10.475, 22.747], [0.99, 1.12, 22.32], [7.989, 10.153, 20.926], [4.226, 2.469, 17.388], [2.801, 3.768, 19.108], [3.754, 8.46, 14.517], [4.404, 10.355, 17.715], [1.785, 8.471, 14.709], [4.458, 4.617, 18.2], [7.992, 6.376, 22.311], [4.488, 7.624, 20.733], [0.991, 10.155, 20.919], [5.062, 1.379, 18.854], [2.74, 2.417, 22.695], [7.986, 2.376, 20.735], [1.664, 6.663, 15.361], [8.477, 7.883, 14.86], [6.244, 7.666, 22.688], [7.991, 1.124, 22.319], [4.492, 10.151, 20.932], [2.741, 3.784, 21.219], [9.851, 3.047, 18.966], [4.137, 0.732, 14.724], [3.248, 6.29, 17.787], [7.765, 2.682, 16.477], [6.241, 9.038, 21.216], [9.74, 9.041, 21.205], [7.956, 3.063, 18.379], [0.05, 0.661, 15.305], [9.736, 9.375, 19.158], [4.492, 6.371, 22.316], [2.735, 7.669, 22.686], [9.734, 2.42, 22.697], [7.987, 7.626, 20.726], [1.054, 9.497, 18.282], [1.056, 4.597, 17.232], [9.742, 5.231, 22.738], [4.491, 4.9, 20.925], [6.726, 8.684, 14.638], [9.742, 7.671, 22.676], [4.522, 8.032, 18.514], [4.488, 2.372, 20.735], [2.74, 9.037, 21.211], [6.31, 8.918, 19.031], [5.382, 7.647, 16.685], [5.576, 6.213, 18.834], [6.002, 3.441, 19.076], [7.142, 6.475, 17.579], [9.743, 10.476, 22.736], [6.242, 5.224, 22.739], [8.167, 8.176, 17.015], [9.261, 1.907, 14.525], [8.099, 9.813, 18.193], [2.737, 10.474, 22.739], [10.174, 8.969, 14.805], [7.991, 4.903, 20.923], [0.994, 7.625, 20.722], [6.238, 2.417, 22.69], [9.74, 3.788, 21.22], [6.985, 1.046, 18.48], [5.73, 4.858, 16.595], [1.806, 9.797, 16.259], [5.4, 6.151, 14.159], [6.463, 5.039, 14.996], [9.646, 1.893, 11.785], [1.911, 0.917, 18.358], [0.723, 7.62, 17.648], [9.55, 0.188, 16.972], [7.788, 6.066, 15.61], [5.259, 7.762, 14.928], [1.581, 6.224, 17.087], [5.432, 0.617, 13.578], [7.023, 3.626, 14.176]]}, "structure_after_r2SCAN": {"cell_angstrom": [10.5, 10.5, 28.0], "elements": "O Si O O O Si Si Si Si O O Si O O Si O O Si O O O Si O O O O O Si Si Si O O O O O Si O Si O Si O O O Si Si O O O Si Si O O Si O Si O O O O O O Si O O Si O O O O O O Si Hf O O Hf O Hf O Hf O O Hf O Hf O O O O O Hf Hf Hf O O Hf O O O Hf O Hf O Hf O O O O Hf Hf Hf Hf O Hf O O O Hf O O O O O Hf O Hf O O O O Hf O O O O Hf O O O O O Hf O O O O Ge O O O O O Ge Ge Ge O", "tags": "000101101000011110101101111000110100010111000001100111101000011001010111222211211122221111112221221122221111221112222112212122111112211121222211111111111111", "positions_angstrom": [[9.705, 2.914, 5.335], [5.353, 4.503, 6.746], [2.316, 9.972, 5.86], [6.206, 3.493, 10.59], [0.91, 6.389, 7.676], [9.232, 6.04, 11.952], [6.515, 9.667, 11.068], [0.956, 6.766, 6.076], [1.613, 7.005, 11.601], [6.154, 0.969, 7.941], [7.594, 1.298, 5.773], [10.492, 2.656, 8.485], [0.578, 3.699, 7.39], [7.381, 8.475, 10.433], [4.924, 2.602, 11.063], [1.57, 7.344, 10.033], [1.596, 10.262, 10.687], [9.18, 1.547, 6.112], [5.405, 9.954, 9.956], [6.654, 5.392, 6.366], [1.168, 3.647, 11.72], [1.116, 9.869, 12.216], [1.204, 1.643, 8.863], [1.516, 0.042, 13.605], [8.411, 6.778, 13.084], [5.28, 1.71, 12.326], [8.944, 6.474, 10.415], [7.882, 5.614, 7.372], [3.874, 9.891, 6.396], [2.011, 6.292, 8.861], [0.273, 6.432, 12.219], [6.351, 6.146, 10.042], [5.508, 2.968, 6.229], [2.721, 5.886, 11.918], [10.183, 0.298, 5.762], [0.75, 9.684, 6.325], [4.953, 0.424, 5.694], [7.642, 7.092, 9.682], [9.308, 1.839, 7.71], [2.454, 4.452, 11.169], [7.066, 0.774, 14.359], [3.754, 3.611, 11.464], [0.666, 5.363, 5.253], [6.073, 1.426, 6.376], [3.725, 6.947, 6.559], [9.153, 5.271, 6.527], [5.13, 4.514, 8.367], [2.196, 4.854, 9.594], [10.116, 3.335, 11.366], [10.303, 4.247, 6.069], [4.221, 5.457, 6.101], [9.939, 3.43, 9.763], [0.772, 0.124, 9.292], [9.98, 9.772, 12.137], [6.316, 4.628, 9.465], [3.804, 10.355, 7.96], [9.147, 4.421, 12.048], [2.442, 7.147, 5.623], [4.506, 8.368, 6.322], [0.769, 9.697, 7.958], [0.193, 8.203, 5.859], [9.201, 0.416, 11.261], [7.604, 0.357, 11.302], [7.91, 7.113, 8.022], [4.909, 0.551, 8.91], [1.845, 8.366, 12.482], [7.689, 4.542, 8.593], [4.369, 1.796, 9.766], [3.37, 6.848, 8.155], [5.745, 9.523, 12.487], [9.712, 0.166, 9.75], [7.982, 2.007, 14.88], [1.34, 5.803, 22.286], [1.332, 1.801, 20.718], [1.34, 4.326, 20.902], [4.838, 0.549, 22.299], [3.094, 8.36, 19.079], [3.457, 0.503, 16.448], [3.09, 4.652, 22.718], [1.505, 2.414, 18.26], [1.635, 1.591, 16.221], [8.479, 4.565, 18.097], [6.588, 3.212, 21.192], [6.59, 9.901, 22.725], [1.337, 0.546, 22.298], [8.336, 9.579, 20.904], [4.549, 2.023, 17.342], [3.154, 3.267, 19.088], [3.939, 8.127, 14.518], [4.697, 9.91, 17.663], [1.964, 8.082, 14.708], [4.785, 4.142, 18.16], [8.339, 5.802, 22.289], [4.835, 7.05, 20.711], [1.338, 9.581, 20.897], [5.369, 0.911, 18.805], [3.087, 1.843, 22.673], [8.334, 1.802, 20.713], [1.931, 6.265, 15.323], [8.632, 7.662, 14.871], [6.591, 7.092, 22.666], [8.338, 0.55, 22.297], [4.839, 9.577, 20.91], [3.088, 3.21, 21.197], [10.161, 2.602, 18.958], [4.321, 0.46, 14.676], [3.565, 5.818, 17.743], [7.956, 2.278, 16.46], [6.588, 8.464, 21.194], [10.087, 8.467, 21.183], [8.267, 2.62, 18.347], [0.294, 0.339, 15.356], [10.081, 8.864, 19.142], [4.839, 5.797, 22.294], [3.082, 7.095, 22.664], [10.081, 1.846, 22.675], [8.334, 7.052, 20.704], [1.392, 9.061, 18.302], [1.374, 4.172, 17.239], [10.089, 4.657, 22.716], [4.838, 4.326, 20.903], [6.877, 8.46, 14.657], [10.089, 7.097, 22.654], [4.832, 7.532, 18.498], [4.835, 1.798, 20.713], [3.087, 8.463, 21.189], [6.648, 8.381, 19.008], [5.65, 7.221, 16.656], [5.897, 5.725, 18.797], [6.322, 2.96, 19.046], [7.456, 6.065, 17.57], [10.09, 9.902, 22.714], [6.589, 4.65, 22.717], [8.453, 7.811, 16.991], [9.502, 1.567, 14.546], [8.419, 9.376, 18.255], [3.084, 9.9, 22.717], [10.396, 8.666, 14.773], [8.338, 4.329, 20.901], [1.341, 7.051, 20.7], [6.585, 1.843, 22.668], [10.086, 3.214, 21.198], [7.286, 0.584, 18.471], [6.024, 4.463, 16.54], [2.038, 9.414, 16.23], [5.638, 5.849, 14.126], [6.72, 4.745, 14.949], [9.716, 1.844, 11.807], [2.257, 0.471, 18.356], [1.069, 7.208, 17.607], [9.789, -0.171, 17.02], [8.047, 5.779, 15.549], [5.463, 7.45, 14.916], [1.899, 5.793, 17.051], [5.583, 0.458, 13.515], [7.352, 3.354, 14.143]]}, "run_times": ["melt and quench of 2 cells with the learned potential PET-MAD, 64 runs (156 atoms): 2,518 to 5,607 s each on 4 vCPUs (AMD EPYC, Intel Xeon).", "r²SCAN relaxation, 128 runs (156 atoms): 89 to 1,239 s each on 16 vCPUs (AMD EPYC, Intel Xeon).", "HSE06 single point, 3 runs (156 atoms): 444 to 1,556 s each on 16 vCPUs (AMD EPYC, Intel Xeon)."]}